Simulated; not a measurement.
{"step": "NiCp2* → Ni(cyclo[CCHCHCHCH])(Cp)* + H*", "abbreviations": {"Cp": "cyclopentadienyl, C5H5"}, "face": "δ-Ni₂Si(100)", "about": "Part of a network of reactions for the thermal atomic layer deposition of Ni2Si on itself. The slab was cut from the crystal at rev-vdW-DF2's lattice (a = 5.016, b = 3.715, c = 7.040 Å), and is 6.9 Å thick, with its lowest 44% of atoms held and Ni outermost. In rev-vdW-DF2 it had the lowest surface energy, by only 1 to 3%, of 57 endings of 9 low-index faces that aren't polar, each in its smallest cell, at chemical potentials midway between those of the film's equilibria with its two neighbouring solids. In rev-vdW-DF2's tests of this slab with Cl, CO and an adatom, a finer k-mesh than the energies' moved an energy of adsorption by up to 0.007 eV (0.5%), a wider cell (where the site was the same) by 0.009 eV (0.7%), and more held layers by 0.07 eV (5.0%), where the percentages are of those energies' mean size. The film is taken to be this form of the crystal, though it may grow in another, or be amorphous.", "method": "Plane-wave PAW DFT in our DFT code. rev-vdW-DF2 made the structures and vibrations, from starts that learned potentials proposed, and r²SCAN+rVV10, optB88-vdW and RPBE are single points on those structures. optB88-vdW is close kin to rev-vdW-DF2, so their agreement shows little, and RPBE has no dispersion, so it binds large fragments too weakly. A star marks what is adsorbed. Each fragment is alone in its cell on a clean face, where a film that grows is crowded and rough. Energies are electronic, with no zero-point energy unless they say so. The slab is Ni72Si36, with its lowest 48 atoms held, in a cell of 1.57 nm² by 25 Å, with a dipole correction. Its k-mesh is 2×2 shifted for structures and 2×2 shifted for energies, which are extrapolated from a Gaussian smearing of 0.2 eV. Each energy had a search for lower electronic states. rev-vdW-DF2's also tested for a magnet, and the other methods have spin only where it found one. Wavenumbers are with the slab held still, so by the reduced mass the stretch of a bond to one of its atoms is too low, by up to about half where that atom is much the lighter. Reactants and products are each at their lowest found, and apart, from runs that aren't among those timed here. For a metal complex that any cycle doses, a whole silane, H2, O2, O3 and N2O, that is only among the forms in which it lands from the gas. Free molecules and solids were relaxed in rev-vdW-DF2 too, in cells and meshes of their own, and each method has one cutoff for them and the slab. Atoms count as bonded within 1.22 times the sum of their covalent radii plus 0.1 Å, and hollows of different stacking aren't told apart.", "search": "The learned potential PET-MAD began 18 scans and 40 guesses with the bonds half made, and refined the lowest, which it also tried at 24 other places. Another learned potential climbed from 32 copies of the lowest tops. DFT tried 4 of the lowest paths, and a lower one may exist. Moves between sites and conformers are taken to be faster than the step. One calculator jumped between all these structures, which is the likely cause of any warning on its trajectory's energy.", "known_errors": ["Against 15 barriers of small molecules on Ru, Rh, Ir and NiAl, derived from measurements (three are those of functionals that match molecular beams, one of them RPBE), the mean absolute error was 0.41 eV (46% of the mean size) in rev-vdW-DF2, 0.50 (55%) in r²SCAN+rVV10, 0.35 (39%) in optB88-vdW and 0.16 (18%) in RPBE. On average rev-vdW-DF2 put the 7 from the gas 0.56 eV (77%) too low, the 5 splittings on the surface 0.29 eV (31%) too low and the 3 recombinations 0.28 eV (22%) too high. In rev-vdW-DF2, 29 differences between them of over 0.2 eV (0.87 on average) were 58% off, and 86% had the right sign. So rev-vdW-DF2 missed our pass mark (0.2 eV and 25%, with differences under 50% off and 85% right in sign). RPBE met it. Trends between faces are barely tested. No measured case had a halogen, a precursor or a large ligand, or was on Mo or a silicide.", "In all 26 whole reactions that were checked against tabulated enthalpies (of metal halides, carbonyls and RuO₄), all four methods put the way from the gaseous precursor to the film too far uphill, by a mean 1.6 to 1.9 eV a molecule (47% to 57% of the mean size). Their spread doesn't show this error, and how it's shared among the steps is unknown.", "A random 162 steps were searched again on PET-MAD alone, about three times as hard and from another seed. In rev-vdW-DF2 its top was over 0.1 eV lower (about 14% of a typical barrier) in 24, and that much higher in 11. Only 10 of the lower ones were converged saddles that lead to the products, and those were at most 0.5 eV lower.", "As a test of the program alone, VASP made r²SCAN+rVV10 single points on the same structures for 1099 steps of smaller fragments without spin. Its barriers differed from our DFT code's by a mean 0.004 eV (0.6% of their mean size), and by at most 0.03."], "outcome": "The top is a saddle that was converged on DFT's forces, with a negative curvature along its mode. DFT relaxations from its two sides gave the structures before and after it. Those could stop at 0.05 eV/Å, so either may be a shelf and no true minimum.", "top_above_the_reactants_eV": {"rev-vdW-DF2": 0.97, "r²SCAN+rVV10": 1.0, "optB88-vdW": 1.02, "RPBE": 1.12, "range": "0.15 eV, 15% of their mean size (0.05 eV without RPBE)"}, "top_above_the_free_molecule_eV": {"rev-vdW-DF2": -0.77, "r²SCAN+rVV10": -0.61, "optB88-vdW": -0.66, "RPBE": 0.69, "range": "1.46 eV, 214% of their mean size (0.16 eV without RPBE)", "signs": "differ, but only by RPBE's"}, "reaction_energy_eV": {"rev-vdW-DF2": -2.35, "r²SCAN+rVV10": -2.51, "optB88-vdW": -2.1, "RPBE": -1.34, "range": "1.17 eV, 56% of their mean size (0.41 eV without RPBE)", "signs": "agree"}, "rates": {"about": "By transition-state theory, at kT/h over the highest in free energy of the top and the two sides, with no tunnelling, diffusion or count of equivalent paths. Where two fragments meet, a constant is per site, and is to be multiplied by both coverages. The adsorbate's atoms vibrate harmonically on a rigid slab, with imaginary modes and those under 50 cm⁻¹ raised to that, which understates the entropy of what is loosely bound.", "°C": [200, 300, 400], "forward": {"rev-vdW-DF2_zero_point_change_to_the_top_eV": -0.14, "rev-vdW-DF2_prefactor_over_the_top_at_300_°C_per_s": "7.8e+12", "log10_rate_constant_per_s": {"rev-vdW-DF2": [4.0, 5.6, 6.8], "r²SCAN+rVV10": [3.7, 5.4, 6.6], "optB88-vdW": [3.5, 5.2, 6.4], "RPBE": [2.4, 4.3, 5.7], "range": [1.6, 1.3, 1.1], "range_without_RPBE": [0.5, 0.4, 0.4]}}, "backward": {"rev-vdW-DF2_zero_point_change_to_the_top_eV": 0.07, "rev-vdW-DF2_prefactor_over_the_top_at_300_°C_per_s": "1.8e+14", "log10_rate_constant_per_s": {"rev-vdW-DF2": [-21.8, -15.5, -11.1], "r²SCAN+rVV10": [-23.9, -17.2, -12.5], "optB88-vdW": [-19.7, -13.8, -9.6], "RPBE": [-12.7, -8.0, -4.6], "range": [11.2, 9.2, 7.9], "range_without_RPBE": [4.2, 3.4, 2.9]}}, "from_the_gas": {"about": "Of an ideal gas that is trapped at every collision, and then either leaves or takes this step, on 15 sites a nm².", "collisions_per_site_and_s_at_10_Pa": [5900.0, 5300.0, 4900.0], "log10_chance_per_collision": {"rev-vdW-DF2": [0.0, 0.0, 0.0], "r²SCAN+rVV10": [0.0, 0.0, -0.2], "optB88-vdW": [0.0, 0.0, -0.1], "RPBE": [-11.6, -10.3, -9.4], "range": [11.6, 10.3, 9.4], "range_without_RPBE": [0.0, 0.0, 0.2]}}}, "in_rev-vdW-DF2": {"apart": {"NiCp2*": "C to 1 Ni (×3)", "Ni(cyclo[CCHCHCHCH])(Cp)*": "Ni to 4 Ni and 2 Si; C to 1 Ni (×6); C to 2 Ni (×2)", "H*": "H to 2 Ni"}, "along_the_path": {"before": {"eV_against_the_top_on_the_structures_mesh": -0.96, "parting_C12–H13_Å": 1.11, "bonded": "C to 1 Ni (×3)"}, "top": {"eV_against_the_top_on_the_structures_mesh": 0.0, "parting_C12–H13_Å": 1.98, "bonded": "C to 1 Ni (×3); H to 1 Ni"}, "after": {"eV_against_the_top_on_the_structures_mesh": -0.35, "parting_C12–H13_Å": 2.59, "bonded": "C to 1 Ni (×3); H to 2 Ni"}}, "at_the_top": {"bonds_to_the_slab_Å": {"C12–Ni(s)": [1.92], "H13–Ni(s)": [1.47], "C16–Ni(s)": [2.1], "C18–Ni(s)": [2.09]}, "own_bonds_Å": {"Ni1–C2": 2.12, "Ni1–C4": 2.14, "C2–C4": 1.42, "Ni1–C6": 2.08, "C4–C6": 1.43, "Ni1–C8": 2.1, "C6–C8": 1.44, "Ni1–C10": 2.09, "C2–C10": 1.44, "C8–C10": 1.42, "Ni1–C12": 1.91, "Ni1–C14": 2.03, "C12–C14": 1.44, "C14–C16": 1.48, "C16–C18": 1.43, "Ni1–C20": 2.05, "C12–C20": 1.45, "C18–C20": 1.48}, "bader_charge_e": -0.2, "bader_charges_e": {"Ni1": 0.6, "C2": -0.1, "C4": -0.09, "C6": -0.11, "C8": -0.1, "C10": -0.11, "C12": -0.23, "C14": -0.12, "C16": -0.12, "C18": -0.11, "C20": -0.13}, "work_function_eV": {"clean": 4.96, "with_it": 4.33}, "d_band_centre_of_the_bonded_atoms_when_clean_eV": -1.34, "largest_move_of_a_slab_atom_Å": 0.33, "wavenumbers_cm-1": "459i 29 31 36 75 76 127 128 200 217 230 279 302 314 337 358 446 522 564 576 622 759 764 772 780 790 809 811 818 845 860 872 876 883 962 981 985 1002 1013 1035 1039 1067 1109 1154 1244 1248 1260 1280 1325 1331 1366 1397 1423 1918 3080 3087 3095 3108 3133 3134 3145 3151 3160", "structure_Å": "Ni1 0.00 0.00 3.59; C2 -0.67 1.44 5.00; H3 -0.74 2.50 4.80; C4 -1.70 0.48 4.81; H5 -2.69 0.67 4.43; C6 -1.15 -0.81 5.13; H7 -1.68 -1.75 5.06; C8 0.20 -0.63 5.59; H9 0.87 -1.42 5.92; C10 0.50 0.75 5.47; H11 1.46 1.21 5.71; C12 -0.02 0.12 1.69; H13 -1.59 1.27 1.34; C14 0.09 -1.28 2.02; H15 -0.70 -2.01 1.85; C16 1.53 -1.65 2.02; H17 1.91 -2.61 2.37; C18 2.26 -0.42 2.08; H19 3.28 -0.32 2.45; C20 1.26 0.66 2.11; H21 1.52 1.72 2.05; Ni(s) -0.92 0.77 0.12; Ni(s) 2.26 -1.16 0.12"}}, "notes": ["NiCp2* is taken as it lands from the gas, with no full bond from its Ni to the slab. A form with one may be much lower, and may be the one in which it lands on another face.", "Whatever has over nine atoms other than H is in a wider cell than the rest. Each energy is taken against its own cell's clean slab."], "doubts": ["Some of these results are doubtful; see the notes after them."], "notes_on_the_results": {"doubts": ["Ni(cyclo[CCHCHCHCH])(Cp)* has a ring that lies on the slab, and holds its Ni by only one carbon, so it's well on the way to splitting."]}, "run_times": ["a search for a fragment's poses with the learned potential PET-MAD (129 atoms): 1,691 s on 16 vCPUs (AMD EPYC).", "a search for a step's saddles with the learned potential PET-MAD (129 atoms): 1,362 s on 16 vCPUs (AMD EPYC).", "rev-vdW-DF2 search for a saddle and its ends in our DFT code, with the learned potential PET-MAD choosing the steps, 2 runs (129 atoms): 2,613 to 3,375 s each on 16 vCPUs (AMD EPYC).", "rev-vdW-DF2 relaxation of a slab in our DFT code (108 atoms): 70 s on 16 vCPUs (AMD EPYC).", "rev-vdW-DF2 single point on a slab in our DFT code, with a search for lower electronic states, 3 runs (108 to 129 atoms): 65 to 739 s each on 16 vCPUs (AMD EPYC).", "r²SCAN+rVV10 single point on a slab in our DFT code, with a search for lower electronic states, 2 runs (108 to 129 atoms): 212 to 272 s each on 16 vCPUs (AMD EPYC).", "optB88-vdW single point on a slab in our DFT code, with a search for lower electronic states, 2 runs (108 to 129 atoms): 76 to 86 s each on 16 vCPUs (AMD EPYC).", "RPBE single point on a slab in our DFT code, with a search for lower electronic states, 2 runs (108 to 129 atoms): 67 to 70 s each on 16 vCPUs (AMD EPYC).", "searches for saddles and their ends with a learned potential, and not DFT (129 atoms): 29 s on one shared H100.", "rev-vdW-DF2 force constants of an adsorbate by finite differences in our DFT code, 4 runs (129 atoms): 837 to 938 s each on 16 vCPUs (AMD EPYC)."]}